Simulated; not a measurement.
{"fragment": "SiH3Cl", "formula": "SiH3Cl", "covered_by": "iPr-amd*, 2 in the cell, or 1.3 a nm²", "abbreviations": {"iPr-amd": "N,N'-diisopropylacetamidinate, C8H17N2"}, "face": "CoSi(100)", "about": "Part of a network of reactions for the thermal atomic layer deposition of CoSi on itself. The slab was cut from the crystal at rev-vdW-DF2's lattice (a = 4.419 Å), and is 7.5 Å thick, with its lowest 50% of atoms held and Co and Si outermost. In rev-vdW-DF2 it had the lowest surface energy, by only 1 to 3%, of 29 endings of 6 low-index faces that aren't polar, each in its smallest cell, at chemical potentials midway between those of the film's equilibria with its two neighbouring solids. In rev-vdW-DF2's tests of this slab with Cl, CO and an adatom, a finer k-mesh than the energies' moved an energy of adsorption by up to 0.008 eV (0.5%), a wider cell (where the site was the same) by 0.005 eV (0.3%), and more held layers by 0.01 eV (0.7%), where the percentages are of those energies' mean size. The clean slab has no moment in rev-vdW-DF2, but r²SCAN+rVV10 has a magnetic state that is 20 meV an atom lower, which isn't used.", "method": "Plane-wave PAW DFT in our DFT code. rev-vdW-DF2 made the structures and vibrations, from starts that learned potentials proposed, and r²SCAN+rVV10, optB88-vdW and RPBE are single points on those structures. optB88-vdW is close kin to rev-vdW-DF2, so their agreement shows little. RPBE has no dispersion, so it binds large fragments too weakly, to the slab and to each other. A star marks what is adsorbed. Energies are electronic, with no zero-point energy unless they say so. PET-MAD ran with D3 dispersion. The slab is Co64Si64, with its lowest 64 atoms held, in a cell of 1.56 nm² by 25 Å, with a dipole correction. Its k-mesh is 2×2 shifted for structures and 2×2 shifted for energies, which are extrapolated from a Gaussian smearing of 0.2 eV. Each energy had a search for lower electronic states. rev-vdW-DF2's also tested for a magnet, and the other methods have spin only where it found one. In a bond or a structure the slab's atoms are marked (s) and the layer's (l), and z is from the slab's highest atom under the layer alone. Atoms count as bonded within 1.22 times the sum of their covalent radii plus 0.1 Å, and hollows of different stacking aren't told apart. Wavenumbers are with the slab held still, so by the reduced mass the stretch of a bond to one of its atoms is too low, by up to about half where that atom is much the lighter. The layer is held still too, so the stretch of a heavy atom's bond to one of its light atoms can be several times too low. The layer's copies are spectators, and whatever the equation names is added to them. Every structure has that same count, which stay whole on the slab but are arranged anew, and its energy is taken against the layer alone, as its own search arranged it, which needn't be the lowest way. What is added can squeeze the spectators into the rest of a small cell, which can cost more than on a wide face at this coverage. Only a metal atom that is added, bare or in a complex, may bond to spectators, and not if one of its ligands is their like. Any other bond to one counts as another species, and so as another step. Whether such a layer would form, or last at a process's temperature, isn't tested here.", "the_layer_alone_in_rev-vdW-DF2": {"copies_by_their_bonds": {"N to 1 Co; N to 1 Si": 2}}, "known_errors": ["Against 9 binding energies of H, O and small molecules on Ru, Rh and Ir, derived from measurements, the mean absolute error was 0.33 eV (29% of the mean size) in rev-vdW-DF2, 0.49 (43%) in r²SCAN+rVV10, 0.33 (29%) in optB88-vdW and 0.29 (25%) in RPBE. In rev-vdW-DF2, all of them were too strong. RPBE's error is mostly that of NH₃ and two alkanes, which it binds too weakly or not at all. In rev-vdW-DF2, 7 differences between them of over 0.2 eV (0.61 on average) were 25% off, and 100% had the right sign. So rev-vdW-DF2 missed our pass mark (0.2 eV and 25%, with differences under 50% off and 85% right in sign). Trends between faces are barely tested. No measured case had a halogen, a precursor or a large ligand, or was on Mo or a compound.", "That check is of clean faces. Among spectators only two values were checked, water's binding among O on Ru and CO's barrier to burning among O on Rh (with 0.44 of a layer, against the measured 0.5), and the mean absolute error was 0.18 eV (20% of the mean size) in rev-vdW-DF2, 0.33 (37%) in r²SCAN+rVV10, 0.18 (21%) in optB88-vdW and 0.27 (30%) in RPBE. These are too few for a pass.", "A lower arrangement may exist. A fragment that is no step's reactant has seldom had such a start.", "Of 161 random states and tops on covered faces, a search twice as long from another seed found one lower by over 0.1 eV for 29 (18%), by 1.12 eV at most, and only a higher one for 25. It found one for 1 of the 2 that had none.", "In 14 random cases with no spin in the narrower cells, VASP's r²SCAN+rVV10 gave the saddles' heights over their two ends within 0.008 eV of this program's on average (1.0% of their mean size), and 0.04 eV at worst."], "search": "The learned potential PET-MAD relaxed 56 starts, and then 32 changes to the lowest. The starts brought the free molecule down onto the layer or into a hole in it, or took its poses from the clean face, so a lower form may lie behind a barrier. Some were set aside, as it broke up (8 starts). Another learned potential relaxed the lowest again. DFT relaxed 5 of the proposed structures.", "reaction": "SiH3Cl(g) → SiH3Cl*", "its_energy_eV": {"covered": {"rev-vdW-DF2": -1.68, "r²SCAN+rVV10": -1.92, "optB88-vdW": -1.63, "RPBE": -0.42, "range": "1.50 eV, 106% of their mean size (0.29 eV without RPBE)", "signs": "agree"}}, "entrance": "PET-MAD pressed the molecule through the layer onto the slab and lifted it off in several ways, and DFT relaxed only the highest point of the lowest one or two, with the height of its centre held and springs that keep its bonds from stretching far, which can raise it. A point whose layer then moved by over 0.8 Å is passed over, so the easiest way in may be lower. It lay 5.8 Å from the slab, and at -0.14 eV against the free molecule in rev-vdW-DF2. So no clear barrier over the gas was seen, but the potential may hide one further in.", "in_rev-vdW-DF2": {"bonded": "Si to 1 Co; H to 1 Co; Cl to 1 Co", "bonds_to_the_slab_Å": {"Si1–Co(s)": [2.21], "H4–Co(s)": [1.53], "Cl5–Co(s)": [2.37]}, "own_bonds_Å": {"Si1–H2": 1.5, "Si1–H3": 1.5, "Si1–H4": 1.83, "Si1–Cl5": 2.3}, "bader_charge_e": -0.29, "bader_charges_e": {"Si1": 2.0, "H2": -0.65, "H3": -0.66, "H4": -0.31, "Cl5": -0.67}, "work_function_eV": {"the_layer_alone": 3.44, "with_it": 3.57}, "wavenumbers_cm-1": "93 126 130 187 282 325 459 472 711 758 861 925 1789 2071 2094", "to_the_nearest_spectators_Å": ["Cl5–H(l) 2.79", "Cl5–H(l) 3.00"], "structure_Å": "Si1 0.00 0.00 1.94; H2 -0.69 0.89 2.93; H3 0.98 -0.79 2.77; H4 1.08 1.35 1.33; Cl5 -1.63 -1.62 2.03; Co(s) 0.60 0.82 -0.02; Co(s) -2.45 -2.21 -0.12; H(l) -3.61 -0.89 3.85; H(l) -3.74 -3.56 2.91"}, "notes": ["So that value says nothing of the layer's effect, and isn't given."], "doubts": ["Some of these results are doubtful; see the notes after them."], "notes_on_the_results": {"doubts": ["On PET-MAD 8 of 56 starts of SiH3Cl* broke up, so it may split where it reaches the slab, as most of those starts put it in a ready hole in the layer. Its state is only the lowest that stayed whole."]}, "run_times": ["a search for a fragment's layers with the learned potential PET-MAD (236 atoms): 4,004 s on 16 vCPUs (AMD EPYC).", "anneals by molecular dynamics, and relaxations with a learned potential, and not DFT (182 atoms): 47 s on one shared H100.", "relaxations with a learned potential, and not DFT, 2 runs (182 to 187 atoms): 2 to 3 s each on one shared H100.", "rev-vdW-DF2 relaxation of a slab in our DFT code, 9 runs (182 to 187 atoms): 247 to 658 s each on 16 vCPUs (AMD EPYC).", "rev-vdW-DF2 single point on a slab in our DFT code, with a search for lower electronic states, 6 runs (182 to 187 atoms): 59 to 4,195 s each on 16 vCPUs (AMD EPYC, Intel Xeon).", "a search for a fragment's poses with the learned potential PET-MAD (133 atoms): 544 s on 16 vCPUs (AMD EPYC).", "a search for a fragment's poses among spectators with the learned potential PET-MAD (187 atoms): 2,492 s on 16 vCPUs (AMD EPYC).", "r²SCAN+rVV10 single point on a slab in our DFT code, with a search for lower electronic states, 4 runs (182 to 187 atoms): 291 to 663 s each on 16 vCPUs (AMD EPYC, Intel Xeon).", "optB88-vdW single point on a slab in our DFT code, with a search for lower electronic states, 4 runs (182 to 187 atoms): 60 to 97 s each on 16 vCPUs (AMD EPYC).", "RPBE single point on a slab in our DFT code, with a search for lower electronic states, 4 runs (182 to 187 atoms): 44 to 97 s each on 16 vCPUs (AMD EPYC).", "rev-vdW-DF2 force constants of an adsorbate by finite differences in our DFT code (187 atoms): 974 s on 16 vCPUs (AMD EPYC).", "rev-vdW-DF2 relaxation with a molecule's height held in our DFT code, with the learned potential PET-MAD choosing the steps, 2 runs (187 atoms): 282 to 334 s each on 16 vCPUs (Intel Xeon)."]}